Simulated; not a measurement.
{"subject": "Diffusion of one In adatom at a B step (with a triangular microfacet) of Os(0001)", "series": ["Adatoms at a B step (with a triangular microfacet) of Os(0001), in which the adatom changes", "In adatoms at a B step (with a triangular microfacet) of metals' close-packed faces, in which the substrate's metal changes"], "substrate": "The cell has Os₁₀₈ and one adatom, in 8.19 × 19.40 Å at 90°, and is 24.8 Å high. It was cut from the hcp crystal (a = 2.731 Å in r²SCAN+rVV10, and r²SCAN+rVV10's c/a of 1.578), with close-packed rows along x, and its lowest 54 atoms are held. The slab is the vicinal (1 0 -1 8) face, whose straight steps have no kinks and lie only four or five rows apart. The clean slab was relaxed in each semilocal method, also from one random shake, which found nothing lower by over 0.02 eV. No other reconstruction was tried, whatever the real face does.", "method": {"r²SCAN+rVV10": "Plane-wave PAW in the DFT code, with a cutoff of 570 eV (the middle of a smooth one), 4 × 2 k-points shifted off Γ, Gaussian smearing of 0.15 eV extrapolated to zero, and a dipole correction. Sites and saddles were run without spin, unless a test of each found a lower magnetic state. Each site and saddle is converged to 0.03 eV/Å on DFT's own forces, and each saddle's DFT curvature along its path is negative or nearly zero, unless a doubt says otherwise. Forces had an SCF tolerance of 1e-6 eV an atom, which is looser than the default. Each energy had the default, and the program's search for lower electronic states.", "PBEsol": "Converged in the same way at its own lattice constant (-0.1%), with a cutoff of 420 eV. Its points began at r²SCAN+rVV10's, and it had no search of its own for other sites or paths.", "RPBE": "Converged in the same way at its own lattice constant (+1.2%), with a cutoff of 420 eV. Its points began at r²SCAN+rVV10's, and it had no search of its own for other sites or paths.", "search": "The learned potential PET-MAD-S v1.6.0, corrected to this case's 35 r²SCAN+rVV10 points, proposed the structures. From 19 unlike places it found 5 sites and traced 4 paths between sites, and 3 exchanges with one surface atom, of which DFT followed the lowest if it came within about 0.6 eV of the hops. Every energy here is DFT's, but which sites a saddle joins, and the stability of each point in other directions, rest on that corrected potential. An exchange that DFT didn't follow can still end far below the adatom's lowest site.", "left_out": "The energies have no zero-point or thermal part, and no spin–orbit coupling. The cell is neutral, and the surface has no defects but those named."}, "known_errors": ["Against 5 measured barriers along steps, r²SCAN+rVV10's median error is 35% (0.27 eV), and against 10 measured Ehrlich–Schwoebel barriers it is 0.15 eV (120% of their mean size), with 0.68 eV the worst. PBEsol's are 39% and 136%, and RPBE's 30% and 98%. Always guessing the median measured value would err by 18% and 0.05 eV (44%), so both miss our marks. It was noticed afterwards that one measured descent probably counts from a trap at the step's brink. Counted so, r²SCAN+rVV10's median error falls to 0.10 eV (85%), which still misses. Real steps have kinks, at which descent can be easier. On flat faces, mostly of metals, r²SCAN+rVV10's barriers have a median error of 26% against 87 measurements, which misses our mark of 20%.", "Against 26 measured adsorption energies of metal atoms, nearly all on metals, r²SCAN+rVV10's median error is 26% (0.53 eV; always guessing the measured median gives 15%), and it binds too strongly in 21. That misses our mark of 10%.", "A harder search from other starts, begun on another potential, was made for 7 random cases of this sort (1 slower one had not ended, and may do worse). It changed none of 27 barriers by over 0.03 eV, and 1 more had a value in only one of the searches. Rearranged structures are only met by chance, and it met one over 0.1 eV below the usual search's lowest in none of those cases.", "In 4 random cases at steps, one more layer with a finer k-mesh and more vacuum changed barriers by a mean of 0.02 eV (4% of their mean size) and at most 0.05 eV, and adsorption energies by a mean of 0.01 eV (1% or less of their mean size) and at most 0.01 eV. It changed one case's Ehrlich–Schwoebel barriers by more, from +0.09 to -0.06 eV by a hop, and from -0.07 to -0.16 by exchange. Wider terraces weren't tried. "], "meanings": "An adsorption energy is from the clean slab and the free atom, and is negative where the atom binds. The terrace's hop runs along the step, between the first and second rows behind the edge's own. A barrier for descending counts from the lowest site at the brink, or from the terrace's if the brink has none. An Ehrlich–Schwoebel barrier is the descent's saddle less that of the terrace's hop. In an exchange the adatom takes the place of an atom of the edge, and pushes it out to the step's foot. Exchange on the terrace and along the foot isn't covered, though on some (100) faces it is the terrace's easier move.", "energies_eV": {"barrier for hopping on the terrace": {"r²SCAN+rVV10": 0.08, "PBEsol": 0.078, "RPBE": 0.035}, "barrier for hopping along the step's foot": {"r²SCAN+rVV10": 0.218, "PBEsol": 0.244, "RPBE": 0.146}, "barrier for descending by a hop": {"r²SCAN+rVV10": 0.189, "PBEsol": 0.212, "RPBE": 0.155}, "Ehrlich–Schwoebel barrier, by a hop": {"r²SCAN+rVV10": 0.232, "PBEsol": 0.209, "RPBE": 0.173}, "energy at the step's foot, from the terrace": {"r²SCAN+rVV10": -0.644, "PBEsol": -0.672, "RPBE": -0.429}, "adsorption energy at the step's foot": {"r²SCAN+rVV10": -4.087, "PBEsol": -4.088, "RPBE": -3.076}}, "agreement_between_methods": ["The barrier for hopping along the step's foot spans 0.098 eV among these 3 methods, or 48% of their mean size.", "The adsorption energy at the step's foot spans 1.012 eV among these 3 methods, or 27% of their mean size.", "They agree on the sign of each energy that more than one of them gives."], "rates_per_second": {"about": "At 25, 100, 250 and 400 °C, for crossing one copy of that saddle from the site that its barrier counts from, by transition-state theory with no tunnelling or recrossing. Every method takes r²SCAN+rVV10's prefactors, which treat the adatom alone, on a held slab, as a quantum harmonic oscillator. The prefactors haven't been checked against measurements, and an error of 0.1 eV in a barrier changes a rate 49-fold at 25 °C and 5.6-fold at 400 °C.", "hopping on the terrace": {"prefactor": "1.2e12, 1.2e12, 1.2e12, 1.2e12 (from vibrations of 1.4, 1.5 and 3.3 THz at the site, and 1.8 and 3.1 THz across the saddle)", "note": "The barrier is under 3 kT from 25 °C in RPBE, and from 100 °C in r²SCAN+rVV10 and PBEsol. The motion is then no longer by separate hops, and the rate is only a scale.", "r²SCAN+rVV10": "5.4e10, 1.0e11, 2.1e11, 3.1e11", "PBEsol": "5.9e10, 1.1e11, 2.2e11, 3.2e11", "RPBE": "3.1e11, 4.1e11, 5.6e11, 6.7e11", "fastest_over_slowest": "5.8, 4.1, 2.7, 2.2"}, "hopping along the step's foot": {"prefactor": "1.5e12, 1.6e12, 1.6e12, 1.6e12 (from vibrations of 1.9, 3.2 and 3.7 THz at the site, and 3.5 and 4.0 THz across the saddle)", "note": "The barrier is under 3 kT from 400 °C in RPBE. The motion is then no longer by separate hops, and the rate is only a scale.", "r²SCAN+rVV10": "3.2e8, 1.8e9, 1.2e10, 3.6e10", "PBEsol": "1.2e8, 7.9e8, 6.9e9, 2.3e10", "RPBE": "5.3e9, 1.7e10, 6.1e10, 1.3e11", "fastest_over_slowest": "45, 21, 8.8, 5.4"}, "descending by a hop": {"prefactor": "9.0e11, 9.0e11, 9.0e11, 9.0e11 (from vibrations of 1.0, 1.9 and 3.6 THz at the site, and 2.1 and 3.7 THz across the saddle)", "note": "The barrier is under 3 kT from 400 °C in RPBE. The motion is then no longer by separate hops, and the rate is only a scale.", "r²SCAN+rVV10": "5.8e8, 2.5e9, 1.4e10, 3.5e10", "PBEsol": "2.4e8, 1.2e9, 8.2e9, 2.3e10", "RPBE": "2.2e9, 7.3e9, 2.9e10, 6.2e10", "fastest_over_slowest": "9.2, 5.9, 3.5, 2.7"}}, "sites_and_saddles_in_r²SCAN+rVV10": {"terrace site": {"nearest_neighbours_A": "2 Os at 2.81, 1 Os at 2.85", "distance_beyond_the_edge's_row_A": -3.85, "height_over_the_edge's_row_A": 2.34, "most_displaced_atom_of_the_slab": "Os, by 0.05 Å", "adatom's_Bader_charge_e": 0.44, "adatom's_Hirshfeld_moment_muB": 0.0, "change_in_the_work_function_eV": -0.25, "atoms_around_the_adatom_A": "In 0.00 0.00 0.00; Os -1.41 -0.26 -2.42; Os 1.41 -0.26 -2.42; Os 0.00 2.14 -1.89; Os 0.00 -2.52 -2.95; Os -2.73 2.10 -1.91; Os 2.74 2.10 -1.91"}, "saddle on the terrace": {"energy_over_the_terrace_site_eV": 0.08, "nearest_neighbours_A": "1 Os at 2.77, 1 Os at 2.81, 1 Os at 3.25", "distance_beyond_the_edge's_row_A": -3.35, "height_over_the_edge's_row_A": 2.43, "most_displaced_atom_of_the_slab": "Os, by 0.05 Å", "adatom's_Bader_charge_e": 0.44, "adatom's_Hirshfeld_moment_muB": 0.0, "change_in_the_work_function_eV": -0.26, "adatom's_rough_share_of_the_motion_along_the_path": 1.0, "atoms_around_the_adatom_A": "In 0.00 0.00 0.00; Os -0.52 -0.74 -2.61; Os 0.88 1.66 -2.09; Os -1.87 1.64 -2.10; Os 2.24 -0.71 -2.62; Os -0.50 3.82 -1.63; Os -3.24 -0.70 -2.63"}, "site at the brink": {"energy_over_the_terrace_site_eV": 0.124, "nearest_neighbours_A": "2 Os at 2.75, 1 Os at 2.97", "distance_beyond_the_edge's_row_A": -0.4, "height_over_the_edge's_row_A": 2.35, "most_displaced_atom_of_the_slab": "Os, by 0.05 Å", "adatom's_Bader_charge_e": 0.4, "adatom's_Hirshfeld_moment_muB": 0.0, "change_in_the_work_function_eV": -0.25, "atoms_around_the_adatom_A": "In 0.00 0.00 0.00; Os 1.40 0.93 -2.18; Os -1.41 0.93 -2.18; Os 0.00 -1.28 -2.69; Os 2.73 -1.26 -2.70; Os -2.73 -1.26 -2.70"}, "saddle of the descent by a hop": {"energy_over_the_terrace_site_eV": 0.312, "nearest_neighbours_A": "2 Os at 2.73", "distance_beyond_the_edge's_row_A": 1.25, "height_over_the_edge's_row_A": 2.0, "most_displaced_atom_of_the_slab": "Os, by 0.07 Å", "adatom's_Bader_charge_e": 0.4, "adatom's_Hirshfeld_moment_muB": 0.0, "change_in_the_work_function_eV": -0.27, "adatom's_rough_share_of_the_motion_along_the_path": 1.0, "atoms_around_the_adatom_A": "In 0.00 0.00 0.00; Os -1.42 -0.76 -2.20; Os 1.42 -0.76 -2.20; Os 0.00 -2.92 -2.71; Os 0.00 0.63 -3.97; Os -4.09 -0.77 -2.23"}, "site at the step's foot": {"energy_over_the_terrace_site_eV": -0.644, "nearest_neighbours_A": "1 Os at 2.83, 2 Os at 2.86, 2 Os at 2.88", "distance_beyond_the_edge's_row_A": 2.53, "height_over_the_edge's_row_A": 0.27, "most_displaced_atom_of_the_slab": "Os, by 0.09 Å", "adatom's_Bader_charge_e": 0.42, "adatom's_Hirshfeld_moment_muB": 0.0, "change_in_the_work_function_eV": -0.05, "atoms_around_the_adatom_A": "In 0.00 0.00 0.00; Os 0.00 -1.03 -2.64; Os -1.39 1.30 -2.14; Os 1.39 1.30 -2.14; Os -1.38 -2.40 -0.79; Os 1.38 -2.40 -0.79; Os -2.73 -1.00 -2.57; Os 2.73 -1.00 -2.57; Os 0.00 3.63 -1.65"}, "saddle along the step's foot": {"energy_over_the_terrace_site_eV": -0.426, "nearest_neighbours_A": "2 Os at 2.67", "distance_beyond_the_edge's_row_A": 2.58, "height_over_the_edge's_row_A": 0.42, "most_displaced_atom_of_the_slab": "Os, by 0.11 Å", "adatom's_Bader_charge_e": 0.48, "adatom's_Hirshfeld_moment_muB": 0.0, "change_in_the_work_function_eV": -0.11, "adatom's_rough_share_of_the_motion_along_the_path": 0.99, "atoms_around_the_adatom_A": "In 0.00 0.00 0.00; Os 0.00 1.32 -2.32; Os 0.00 -2.51 -0.92; Os -1.36 -1.03 -2.72; Os 1.37 -1.03 -2.72; Os -2.73 -2.44 -0.97; Os 2.73 -2.44 -0.97; Os -2.74 1.26 -2.32; Os 2.74 1.27 -2.32"}}, "clean_surface": {"work_function_eV": {"r²SCAN+rVV10": 5.12, "PBEsol": 5.12, "RPBE": 4.86}}, "free_atom": {"moment_muB": {"r²SCAN+rVV10": 1.0, "PBEsol": 1.0, "RPBE": 1.0}}, "run_times": ["r²SCAN+rVV10 relaxation of a bulk metal in the DFT code (2 atoms): 18 s on 8 vCPUs (AMD EPYC).", "r²SCAN+rVV10 relaxation of a clean slab (108 atoms): 79 s on one H100.", "search for sites and paths on the learned potential PET-MAD-S v1.6.0 (109 atoms): 457 s on 8 vCPUs (AMD EPYC).", "r²SCAN+rVV10 single points that steer the search in the DFT code, 4 runs (109 atoms): 17 to 32 s each on one H100.", "search for sites and paths on the learned potential PET-MAD-S v1.6.0, corrected to the DFT points so far, 4 runs (109 atoms): 154 to 473 s each on 8 vCPUs (AMD EPYC, Intel Xeon).", "r²SCAN+rVV10 points that settle a minimum, and its search for lower states, in the DFT code, 4 runs (109 atoms): 92 to 107 s each on one H100.", "r²SCAN+rVV10 points that settle a saddle, and its search for lower states, in the DFT code, 3 runs (109 atoms): 112 to 125 s each on one H100.", "r²SCAN+rVV10 single point of a clean slab, with the search for lower states, in the DFT code (108 atoms): 69 s on one H100.", "r²SCAN+rVV10 states of a free atom in the DFT code (1 atoms): 224 s on 8 vCPUs (AMD EPYC).", "r²SCAN+rVV10 single points for the adatom's vibrations in the DFT code, 6 runs (109 atoms): 33 to 48 s each on one H100.", "PBEsol relaxation of a bulk metal in the DFT code (2 atoms): 9 s on 8 vCPUs (AMD EPYC).", "PBEsol relaxation of a clean slab, 2 runs (108 atoms): 11 to 28 s each on one H100.", "PBEsol single point of a clean slab, with the search for lower states, in the DFT code (108 atoms): 27 s on one H100.", "PBEsol states of a free atom in the DFT code (1 atoms): 49 s on 8 vCPUs (AMD EPYC).", "PBEsol points that settle a minimum, and its search for lower states, in the DFT code, 3 runs (109 atoms): 35 to 38 s each on one H100.", "PBEsol points that settle a saddle, and its search for lower states, in the DFT code, 3 runs (109 atoms): 35 to 51 s each on one H100.", "RPBE relaxation of a bulk metal in the DFT code (2 atoms): 9 s on 8 vCPUs (AMD EPYC).", "RPBE relaxation of a clean slab, 2 runs (108 atoms): 10 to 28 s each on one H100.", "RPBE single point of a clean slab, with the search for lower states, in the DFT code (108 atoms): 32 s on one H100.", "RPBE states of a free atom in the DFT code (1 atoms): 86 s on 8 vCPUs (AMD EPYC).", "RPBE points that settle a minimum, and its search for lower states, in the DFT code, 3 runs (109 atoms): 48 to 51 s each on one H100.", "RPBE points that settle a saddle, and its search for lower states, in the DFT code, 3 runs (109 atoms): 45 to 57 s each on one H100."]}